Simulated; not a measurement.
{"formula": "YInGeS4", "space_group": "P2_1", "property": "electric field gradients and quadrupole couplings", "method": {"name": "r²SCAN+rVV10", "program": "dft", "known_error": "In our tests on 74 crystals, 83 quadrupole couplings of various elements lay typically 10% from the measured ones, and within 25% four times in five, though small ones can be far off."}, "notes": ["The gradients are for atoms at rest. Vzz is the tensor's principal value of largest size. A coupling is the size of eQVzz/h, for the isotope's tabulated quadrupole moment Q (Stone, IAEA, INDC(NDS)-0833, 2021). A site's number counts its element's sites in the structure's order.", "Spin–orbit coupling is left out, which can move the gradients at and beside In. In our tests it moved some heavy elements' by next to nothing, and Bi's in Bi₂Se₃ by over half.", "The remaining notes are on the crystal's structure and ground state.", "The gap in r²SCAN+rVV10 is typically 20 to 30% too narrow, by our tests."], "caution": "Some of these results are doubtful; see the notes after them.", "values": {"sites": {"Y": {"Vzz_1e21_V_per_m2": -4.08, "asymmetry": 0.87}, "In": {"Vzz_1e21_V_per_m2": -4.86, "asymmetry": 0.68, "Vzz_axis": "towards a neighbouring S", "isotope": "115In", "quadrupole_coupling_size_MHz": 90.7, "highest_NQR_line_MHz": 14.5}, "Ge": {"Vzz_1e21_V_per_m2": -2.51, "asymmetry": 0.92, "isotope": "73Ge", "quadrupole_coupling_size_MHz": 11.9, "highest_NQR_line_MHz": 1.84}, "S1": {"Vzz_1e21_V_per_m2": 12.6, "asymmetry": 0.11, "isotope": "33S", "quadrupole_coupling_size_MHz": 21.1, "highest_NQR_line_MHz": 10.6}, "S2": {"Vzz_1e21_V_per_m2": 11.4, "asymmetry": 0.24, "isotope": "33S", "quadrupole_coupling_size_MHz": 19.1, "highest_NQR_line_MHz": 9.62}, "S3": {"Vzz_1e21_V_per_m2": 14.3, "asymmetry": 0.29, "isotope": "33S", "quadrupole_coupling_size_MHz": 24.0, "highest_NQR_line_MHz": 12.2}, "S4": {"Vzz_1e21_V_per_m2": 12.9, "asymmetry": 0.29, "isotope": "33S", "quadrupole_coupling_size_MHz": 21.6, "highest_NQR_line_MHz": 10.9}}}, "structure": {"cell": {"a": 6.434, "b": 6.637, "c": 8.433, "beta": 108.14}, "sites": [["Y", "2a", 0.2287, 0, 0.0527], ["In", "2a", 0.2756, -0.03, 0.5702], ["Ge", "2a", 0.2192, 0.5314, 0.8194], ["S", "2a", 0.0109, 0.2612, 0.7916], ["S", "2a", 0.0276, 0.275, 0.224], ["S", "2a", 0.424, 0.5431, 0.6539], ["S", "2a", 0.4347, 0.5927, 0.0781]], "relaxed_in": "r²SCAN+rVV10", "starting_structure": "a calculated one from the Open Quantum Materials Database"}, "ground_state": {"method": "r²SCAN+rVV10", "program": "dft", "energy_above_hull_meV_per_atom": 113, "magnetic_order": "none"}, "notes_on_the_results": {"notes": ["By Löwdin's projections, In's p orbital along the axis of Vzz holds 0.33 electrons, and the two across it 0.28 each on average. These counts move charge from anions to cations, so they compare only between sites with like neighbours, and to about 0.03 electron. In our tests an imbalance of under 0.2 electron followed the gradient poorly.", "Where the asymmetry is near 1, Vzz's sign and axis say little."]}, "run_times": {"this_property": ["r²SCAN+rVV10 single point with electric field gradients (14 atoms, 120 k-points): 15 s on 16 vCPUs (AMD EPYC).", "r²SCAN+rVV10 single point (14 atoms, 120 k-points): 19 s on 16 vCPUs (AMD EPYC).", "Together these used 9.1 vCPU-minutes."]}}